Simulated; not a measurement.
{"formula": "Ba2Ni7F18", "space_group": "P-1", "property": "vacancy", "of": {"defect": "Ba vacancy", "charge": 0}, "method": {"name": "r²SCAN+U (U = 2.4 eV on Ni) supercell, relaxed in a fixed cell", "program": "dft", "known_error": ""}, "notes": ["It is in a ferrimagnetic supercell of 108 atoms that repeats every 10.4 Å.", "In the compound the chemical potential of Ba is at most its element's, and wherever it is lower, the vacancy costs less by as much.", "Only the neutral defect was calculated, though in a crystal with a gap a charged one may cost less.", "The remaining notes are on the crystal's structure and ground state.", "In our tests on five chlorides and bromides, the gap in r²SCAN with a U was up to 1.5 eV too narrow. We have tested no fluoride, whose gap may be several eV too narrow.", "r²SCAN+U can choose the wrong magnetic order, or give one to a crystal that really has none."], "caution": "Some of these results are doubtful; see the notes after them.", "structure": {"cell": {"a": 6.922, "b": 7.225, "c": 7.446, "alpha": 94.44, "beta": 93.24, "gamma": 115.76}, "sites": [["Ba", "2i", 0.3132, 0.6928, 0.1339], ["Ni", "1a", 0, 0, 0], ["Ni", "2i", 0.1818, 0.3848, 0.6962], ["Ni", "2i", 0.1903, 0.8769, 0.6823], ["Ni", "2i", 0.3948, 0.2786, 0.3825], ["F", "2i", 0.0807, 0.2833, 0.929], ["F", "2i", 0.0964, 0.1249, 0.2602], ["F", "2i", 0.0986, 0.6055, 0.7796], ["F", "2i", 0.1084, 0.7717, 0.4257], ["F", "2i", 0.283, 0.0077, 0.9436], ["F", "2i", 0.2953, 0.1754, 0.6212], ["F", "2i", 0.318, 0.5128, 0.4727], ["F", "2i", 0.4802, 0.5615, 0.8232], ["F", "2i", 0.4957, 0.9224, 0.6812]], "relaxed_in": "r²SCAN+U (U = 2.4 eV on Ni)", "starting_structure": "a measured one from the Crystallography Open Database"}, "values": {"formation_energy_with_its_atom_put_in_its_element_eV": 12.93, "element_as": "bcc Ba (space group Im-3m)", "change_of_net_moment_muB": -0.1}, "ground_state": {"method": "r²SCAN+U", "program": "dft", "energy_above_hull_meV_per_atom": 0, "magnetic_order": "ferrimagnetic"}, "notes_on_the_results": {"notes": ["Relaxing moves the nearest atoms: 12 F by 0.12 Å outwards on average.", "The crystal's gap in r²SCAN+U is 4.80 eV, and the vacancy leaves 1.0 empty states in it, about 4.3 eV above the valence band, and 2.0 empty states about 0.2 eV above the valence band. Further empty levels lie down to about 0.2 eV under the conduction band, and its filled levels lie up to about 0.2 eV above the valence band.", "If Ba's charge in the crystal is +2, as was assumed, its vacancy leaves two holes. A U can hold them on single atoms, so relaxations were started with them on chosen atoms, and with none chosen. In the lowest, no single atom with a U takes up much of them. Every start ended in that state. No start put a lone hole on a single anion. Other placements may be lower.", "A learned potential (PET-OMat) gave DFT its first guess, and found no other low minimum by pushing the atoms around this vacancy. Two further starting structures for DFT had a new bond between two of the vacancy's anions. Those gave no clearly lower form."]}, "run_times": {"this_property": ["The learned potential PET-OMat, relaxations of a supercell with a vacancy (107 atoms, 1 defect position): 84 s on 16 vCPUs (AMD EPYC).", "r²SCAN+U relaxation in a fixed cell, 10 runs (8 k-points, spin-polarised): from 4.9 min (108 atoms, 5 steps) to 16 min (107 atoms, 11 steps) on 16 vCPUs, summing to 92 min.", "r²SCAN+U single point, 3 runs (spin-polarised): from 26 s (27 atoms, 32 k-points) to 6.6 min (107 atoms, 18 k-points) on 16 vCPUs (Intel Xeon), summing to 7.5 min.", "Together these used 27 vCPU-hours.", "Its runs, timed or not, include those on the perfect crystal, but not any shared ones behind its element's energy."]}}